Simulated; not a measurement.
{"formula": "Y2MnZnC", "space_group": "P4/mmm", "property": "Bader charges", "method": {"name": "r²SCAN, with Bader's analysis of the density", "program": "our DFT code", "known_error": "In our tests on over 100 crystals, our DFT code's and VASP's mean charges of an element differed by 0.01 e in the median, and by about 0.3 e at most, in perchlorates, where our DFT code's match a calculation with all the electrons."}, "notes": ["A Bader charge is not an oxidation state: in a salt it's usually smaller, and in an alloy it also counts how the atoms share the space.", "Our own script averages the atoms' charges, and gives any maximum of the density on a bond between two like atoms of a non-metal or metalloid to those atoms.", "Electrons between the atoms, as in an electride, count as an atom's unless the density has a maximum there.", "The remaining notes are on the crystal's structure and ground state.", "r²SCAN can give a metal moments that are too large, or that the real one lacks, and can choose the wrong order."], "values": {"mean_charges_e": {"Y": 1.64, "Mn": 0.21, "Zn": -1.44, "C": -2.04}, "mean_basin_volumes_Å3": {"Y": 16.2, "Mn": 18.1, "Zn": 29.5, "C": 15.6}}, "structure": {"cell": {"a": 4.943, "c": 3.912}, "sites": [["Y", "2e", 0, 0.5, 0.5], ["Mn", "1a", 0, 0, 0], ["Zn", "1c", 0.5, 0.5, 0], ["C", "1b", 0, 0, 0.5]], "relaxed_in": "r²SCAN", "starting_structure": "a calculated one from the Alexandria database"}, "ground_state": {"method": "r²SCAN", "program": "our DFT code", "energy_above_hull_meV_per_atom": 0, "magnetic_order": "antiferromagnetic"}, "run_times": {"this_property": ["Our DFT code, r²SCAN single point with Bader charges (10 atoms, 490 k-points, spin-polarised): 14 s on 16 vCPUs (AMD EPYC)."]}}